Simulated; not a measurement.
{"series": "Loss of NMe2 from MMe2(NMe2)2 as a radical, in the gas", "what_changes": "the central atom, M", "about": "These values are gathered from the members' own records, and the series may have further members that aren't given here. A pair of members is compared in the methods that have both. The methods disagree on it if two put it in opposite orders, each by more than any stated margin, and it's otherwise too close to tell if one is within that margin. Signs are counted likewise. A percentage is null where the mean size is within the margin. Agreement between methods doesn't show that they're right.", "quantities": [{"quantity": "the reaction's enthalpy at 298 K, in kJ/mol", "methods_and_checks": ["Single points, in Gaussian bases, on PBE0-D3(BJ) structures, with shared vibrational and spin–orbit terms. CCSD(T) is in a triple-zeta basis, with MP2's correction to quadruple zeta. A member may never have been made. The check that follows covers only the members that are marked as within it. On 36 measured main-group bond enthalpies (nearly all to H, halogens or alkyls, and none of them to Ga or In), ωB97M-V is off by a mean of 10 kJ/mol (3.1%), and passes the marks that were set beforehand."], "members": [{"member": "SiMe2(NMe2)2", "ωB97M-V": 406.5, "PBE0-D3(BJ)": 377.9, "r²SCAN-D4": 362.8, "ωB97M(2)": 407.1, "CCSD(T)": 402.9}, {"member": "GeMe2(NMe2)2", "ωB97M-V": 305.8, "PBE0-D3(BJ)": 289.9, "r²SCAN-D4": 272.1, "ωB97M(2)": 316.3, "CCSD(T)": 316.4}, {"member": "SnMe2(NMe2)2", "ωB97M-V": 252.7, "PBE0-D3(BJ)": 234.7, "r²SCAN-D4": 214.5, "ωB97M(2)": 261.6, "CCSD(T)": 261.4}], "agreement": {"margin": 4.0, "all methods": {"on_each_member's_sign": {"agree": 3, "disagree": 0}, "on_each_pair's_order": {"agree": 3, "disagree": 0}}, "PBE0-D3(BJ) against ωB97M-V": {"on_each_member's_sign": {"agree": 3, "disagree": 0}, "on_each_pair's_order": {"agree": 3, "disagree": 0}, "mean_difference": -20.8, "mean_absolute_difference_as_percent_of_the_mean_size": 6.5, "mean_absolute_difference_in_changes_between_members_as_percent_of_their_mean_size": 8.3}, "r²SCAN-D4 against ωB97M-V": {"on_each_member's_sign": {"agree": 3, "disagree": 0}, "on_each_pair's_order": {"agree": 3, "disagree": 0}, "mean_difference": -38.5, "mean_absolute_difference_as_percent_of_the_mean_size": 12.0, "mean_absolute_difference_in_changes_between_members_as_percent_of_their_mean_size": 6.5}, "ωB97M(2) against ωB97M-V": {"on_each_member's_sign": {"agree": 3, "disagree": 0}, "on_each_pair's_order": {"agree": 3, "disagree": 0}, "mean_difference": 6.67, "mean_absolute_difference_as_percent_of_the_mean_size": 2.1, "mean_absolute_difference_in_changes_between_members_as_percent_of_their_mean_size": 6.4}, "CCSD(T) against ωB97M-V": {"on_each_member's_sign": {"agree": 3, "disagree": 0}, "on_each_pair's_order": {"agree": 3, "disagree": 0}, "mean_difference": 5.23, "mean_absolute_difference_as_percent_of_the_mean_size": 2.4, "mean_absolute_difference_in_changes_between_members_as_percent_of_their_mean_size": 9.2}}}, {"quantity": "the length of the bond that breaks, in Å", "methods_and_checks": ["Relaxed in PBE0-D3(BJ), in the DFT code. On 33 measured gas-phase bond lengths, PBE0-D3(BJ) is off by a mean of 0.009 Å (0.5%), and passes the marks that were set beforehand."], "members": [{"member": "SiMe2(NMe2)2", "PBE0-D3(BJ)": 1.725}, {"member": "GeMe2(NMe2)2", "PBE0-D3(BJ)": 1.839}, {"member": "SnMe2(NMe2)2", "PBE0-D3(BJ)": 2.043}]}]}